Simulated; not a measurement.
{"fragment": "CH3", "formula": "CH3", "covered_by": "CO*, 9 in the cell, or 7.8 a nm²", "face": "NiSi₂(111)", "about": "Part of a network of reactions for the thermal atomic layer deposition of NiSi2 on itself. The slab was cut from the crystal at rev-vdW-DF2's lattice (a = 5.437 Å), and is 10.9 Å thick, with its lowest 50% of atoms held and Si outermost. In rev-vdW-DF2 it had the lowest surface energy of 18 endings of 9 low-index faces that aren't polar, each in its smallest cell, at chemical potentials midway between those of the film's equilibria with its two neighbouring solids. In rev-vdW-DF2's tests of this slab with Cl, CO and an adatom, a finer k-mesh than the energies' moved an energy of adsorption by up to 0.02 eV (2.5%), a wider cell (where the site was the same) by 0.009 eV (1.1%), and more held layers by 0.01 eV (1.2%), where the percentages are of those energies' mean size.", "method": "Plane-wave PAW DFT in our DFT code. rev-vdW-DF2 made the structures and vibrations, from starts that learned potentials proposed, and r²SCAN+rVV10, optB88-vdW and RPBE are single points on those structures. optB88-vdW is close kin to rev-vdW-DF2, so their agreement shows little. RPBE has no dispersion, so it binds large fragments too weakly, to the slab and to each other. A star marks what is adsorbed. Energies are electronic, with no zero-point energy unless they say so. PET-MAD ran with D3 dispersion. The slab is Ni36Si72, with its lowest 54 atoms held, in a cell of 1.15 nm² by 27.5 Å, with a dipole correction. Its k-mesh is 2×2 shifted for structures and 3×3 shifted for energies, which are extrapolated from a Gaussian smearing of 0.2 eV. Each energy had a search for lower electronic states. rev-vdW-DF2's also tested for a magnet, and the other methods have spin only where it found one. In a bond or a structure the slab's atoms are marked (s) and the layer's (l), and z is from the slab's highest atom under the layer alone. Atoms count as bonded within 1.22 times the sum of their covalent radii plus 0.1 Å, and hollows of different stacking aren't told apart. Wavenumbers are with the slab held still, so by the reduced mass the stretch of a bond to one of its atoms is too low, by up to about half where that atom is much the lighter. The layer is held still too, so the stretch of a heavy atom's bond to one of its light atoms can be several times too low. The layer's copies are spectators, and whatever the equation names is added to them. Every structure has that same count, which stay whole on the slab but are arranged anew, and its energy is taken against the layer alone, as its own search arranged it, which needn't be the lowest way. What is added can squeeze the spectators into the rest of a small cell, which can cost more than on a wide face at this coverage. Only a metal atom that is added, bare or in a complex, may bond to spectators, and not if one of its ligands is their like. Any other bond to one counts as another species, and so as another step. Whether such a layer would form, or last at a process's temperature, isn't tested here.", "the_layer_alone_in_rev-vdW-DF2": {"copies_by_their_bonds": {"C to 1 Si": 5, "C to 1 Ni and 1 Si": 4}}, "known_errors": ["Against 9 binding energies of H, O and small molecules on Ru, Rh and Ir, derived from measurements, the mean absolute error was 0.33 eV (29% of the mean size) in rev-vdW-DF2, 0.49 (43%) in r²SCAN+rVV10, 0.33 (29%) in optB88-vdW and 0.29 (25%) in RPBE. In rev-vdW-DF2, all of them were too strong. RPBE's error is mostly that of NH₃ and two alkanes, which it binds too weakly or not at all. In rev-vdW-DF2, 7 differences between them of over 0.2 eV (0.61 on average) were 25% off, and 100% had the right sign. So rev-vdW-DF2 missed our pass mark (0.2 eV and 25%, with differences under 50% off and 85% right in sign). Trends between faces are barely tested. No measured case had a halogen, a precursor or a large ligand, or was on Mo or a compound.", "That check is of clean faces. Among spectators only two values were checked, water's binding among O on Ru and CO's barrier to burning among O on Rh (with 0.44 of a layer, against the measured 0.5), and the mean absolute error was 0.18 eV (20% of the mean size) in rev-vdW-DF2, 0.33 (37%) in r²SCAN+rVV10, 0.18 (21%) in optB88-vdW and 0.27 (30%) in RPBE. These are too few for a pass.", "A lower arrangement may exist. A fragment that is no step's reactant has seldom had such a start.", "Of 161 random states and tops on covered faces, a search twice as long from another seed found one lower by over 0.1 eV for 29 (18%), by 1.12 eV at most, and only a higher one for 25. It found one for 1 of the 2 that had none.", "In 14 random cases with no spin in the narrower cells, VASP's r²SCAN+rVV10 gave the saddles' heights over their two ends within 0.008 eV of this program's on average (1.0% of their mean size), and 0.04 eV at worst."], "search": "The learned potential PET-MAD relaxed 121 starts, and then 96 changes to the lowest. Some were set aside, as two spectators came within bonding distance (26 starts); it bonded to a spectator (6 starts); a spectator rose out of contact with the slab (3 starts). Another learned potential relaxed the lowest again. DFT relaxed 3 of the proposed structures.", "reaction": "CH3(g) → CH3*", "its_energy_eV": {"covered": {"rev-vdW-DF2": -2.63, "r²SCAN+rVV10": -2.64, "optB88-vdW": -2.63, "RPBE": -2.02, "range": "0.62 eV, 25% of their mean size (0.01 eV without RPBE)", "signs": "agree"}, "clean": {"rev-vdW-DF2": -2.7, "r²SCAN+rVV10": -2.71, "optB88-vdW": -2.69, "RPBE": -2.29}}, "rise_from_the_clean_face_eV": {"rev-vdW-DF2": 0.07, "r²SCAN+rVV10": 0.06, "optB88-vdW": 0.06, "RPBE": 0.27, "range": "0.21 eV, 183% of their mean size (0.01 eV without RPBE)", "signs": "agree"}, "in_rev-vdW-DF2": {"bonded": "C to 1 Si", "bonded_on_the_clean_face": "C to 1 Si", "bonds_to_the_slab_Å": {"C1–Si(s)": [1.9]}, "own_bonds_Å": {"C1–H2": 1.1, "C1–H3": 1.1, "C1–H4": 1.1}, "bader_charge_e": -0.59, "bader_charges_e": {"C1": -0.68, "H2": 0.04, "H3": 0.03, "H4": 0.03}, "work_function_eV": {"the_layer_alone": 5.37, "with_it": 5.28}, "to_the_nearest_spectators_Å": ["H4–C(l) 2.86", "C1–O(l) 3.00", "H3–C(l) 3.14"], "structure_Å": "C1 0.00 0.00 1.64; H2 -0.72 -0.65 2.15; H3 -0.12 1.02 2.04; H4 1.02 -0.34 1.87; Si(s) -0.25 0.01 -0.24; C(l) 3.50 -1.28 0.83; O(l) -2.83 0.91 2.03; C(l) 1.59 3.58 1.44"}, "doubts": ["Some of these results are doubtful; see the notes after them."], "notes_on_the_results": {"doubts": ["CH3*, with the layer, moves an atom of the slab by about 0.77 Å, so it doesn't simply lie on the face as that was cut.", "The layer itself may not last. In rev-vdW-DF2 a structure of it in which two copies came within bonding distance lay 0.56 eV lower, and was set aside."]}, "run_times": ["a search for a fragment's layers with the learned potential PET-MAD (144 atoms): 4,482 s on 16 vCPUs (AMD EPYC).", "anneals by molecular dynamics, and relaxations with a learned potential, and not DFT (126 atoms): 130 s on one shared H100.", "relaxations with a learned potential, and not DFT, 2 runs (126 to 130 atoms): 2 to 3 s each on one shared H100.", "rev-vdW-DF2 relaxation of a slab in our DFT code, 8 runs (126 to 130 atoms): 134 to 413 s each on 16 vCPUs (AMD EPYC, Intel Xeon).", "rev-vdW-DF2 single point on a slab in our DFT code, with a search for lower electronic states, 5 runs (126 to 130 atoms): 56 to 949 s each on 16 vCPUs (AMD EPYC, Intel Xeon).", "a search for a fragment's poses with the learned potential PET-MAD (112 atoms): 202 s on 16 vCPUs (AMD EPYC).", "a search for a fragment's poses among spectators with the learned potential PET-MAD (130 atoms): 879 s on 16 vCPUs (Intel Xeon).", "r²SCAN+rVV10 single point on a slab in our DFT code, with a search for lower electronic states, 3 runs (126 to 130 atoms): 286 to 558 s each on 16 vCPUs (AMD EPYC, Intel Xeon).", "optB88-vdW single point on a slab in our DFT code, with a search for lower electronic states, 3 runs (126 to 130 atoms): 78 to 144 s each on 16 vCPUs (AMD EPYC, Intel Xeon).", "RPBE single point on a slab in our DFT code, with a search for lower electronic states, 3 runs (126 to 130 atoms): 76 to 168 s each on 16 vCPUs (AMD EPYC, Intel Xeon).", "rev-vdW-DF2 force constants of an adsorbate by finite differences in our DFT code (130 atoms): 798 s on 16 vCPUs (AMD EPYC)."]}